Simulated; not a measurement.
{"formula": "BaCO3", "space_group": "Pnma", "property": "point defect", "of": {"defect": "La on Ba's site"}, "method": {"name": "r²SCAN supercell at one k-point, searched from several starting structures in PBEsol, relaxed in VASP, given its energies by single points in our DFT code, corrected for its size, and set against HSE06's band edges", "program": "VASP 6.6.1 for the supercells' structures, with our DFT code for their energies, our DFT code for the band edges and the permittivity, and pydefect 0.10.1 for the correction", "known_error": "Twenty donors' levels were 0.15 eV from measured ones on average, but the seven deeper than 0.1 eV were 0.4 off and the worst 1.4; formation energies were 0.5 eV off for Schottky and Frenkel pairs, nearly all in halides, and a like calculation of neutral oxygen vacancies was 0.8 eV off. All those tests but the oxygen vacancies' had VASP's energies for the supercells, and not our DFT code's. The cells weren't relaxed again in our DFT code, which would usually change the energies only slightly."}, "notes": ["Charges from +1 to −1 were calculated, in a supercell of 80 atoms whose images lie 11.0 Å apart. There, at one mean-value k-point, away from Γ, VASP relaxed twelve defect structures with PBEsol, and then, with r²SCAN, the best at each charge that the defect held. A relaxation stops, often at its first step in the second functional, once it is predicted to gain under 4 meV more in the first or 8 meV in the second, and that gain is counted. One that runs out of steps may have up to 50 meV left. The size correction (after Kumagai and Oba) uses a static permittivity of 6.9 to 7.8 by axis.", "Where La has a partly filled d or f shell, its levels are less sure, since r²SCAN misplaces such a shell.", "The remaining notes are on the crystal's structure and ground state.", "The gap in r²SCAN is typically 20 to 30% too narrow, by our tests."], "caution": "Some of these results are doubtful; see the notes after them.", "structure": {"cell": {"a": 6.396, "b": 5.332, "c": 8.948}, "sites": [["Ba", "4c", 0.2458, 0.25, 0.0838], ["C", "4c", 0.0823, 0.25, 0.7441], ["O", "4c", 0.0892, 0.25, 0.6001], ["O", "8d", 0.0825, 0.0406, 0.8163]], "relaxed_in": "r²SCAN", "starting_structure": "a measured one from the Crystallography Open Database"}, "values": {"host_band_gap_eV": 6.27, "stable_charges": [1, 0], "further_charges_may_be_stable": true, "transition_levels": [{"charges": "+1/0", "above_valence_band_eV": null, "below_conduction_band_eV": null}], "formation_energy_with_fermi_level_at_valence_band_top_eV": {"+1": -2.93, "0": null}, "formation_energy_with_fermi_level_in_mid_gap_eV": 0.21, "growth_for_these_energies": {"favours_the_defect": "most", "chemical_potentials_from_elements_at_0_K_eV": {"La": -5.97, "Ba": -4.78}, "in_equilibrium_with": ["elemental C", "solid La₂(CO₃)₃ from our own calculations", "solid La₂O₂(CO₃) from the Materials Project"]}, "unpaired_electrons": {"+1": 0, "0": 1}}, "ground_state": {"method": "r²SCAN", "program": "our DFT code", "energy_above_hull_meV_per_atom": 0, "magnetic_order": "none"}, "notes_on_the_results": {"notes": ["Aligned by the mean electrostatic potential, HSE06's valence-band top lies 0.88 eV below r²SCAN's, and its conduction-band bottom 0.43 eV above r²SCAN's, whose gap is 4.96 eV with the supercell's settings. Unless it is said below, a deep level stays put while those edges move, so its depth changes by that edge's shift.", "The formation energies and levels are from single points in our DFT code with r²SCAN, at the same k-point, on the structures that VASP relaxed: the perfect cell's and the defect's at charges of +1, 0 and −1, and also as the trapped electron distorts it. The elements' energies are our DFT code's too, as the chemical potentials are. The structures, the spins, the orbitals that decide which states count and the relaxation that follows a capture are VASP's. So are r²SCAN's own gap and band edges above.", "The charges' crossing (+1/−1) lies 4.85 eV above the valence-band top.", "At a charge of +1, it has 9 O at 2.54 to 2.68 Å and 3 C at 3.04 Å, where Ba had 9 O at 2.74 to 2.87 Å and 3 C at 3.22 Å. At a charge of −1, it has 9 O at 2.33 to 2.79 Å and 3 C at 2.84 to 3.16 Å, where Ba had 9 O at 2.74 to 2.87 Å and 3 C at 3.22 Å, and 2 C atoms have moved 0.8 Å off their sites. At a charge of 0 the defect has the localised electron. 100% of its orbital is on one La. The La's 9 bonds to O, of 2.54 to 2.68 Å, lengthen by between 0.15 and 0.18 Å.", "The following capture's numbers are only for information, and aren't settled, since the energy of one of its two charges isn't. At a charge of 0 the defect can capture a hole from the valence-band top, which frees 4.13 eV. The atoms then move, by 3.0 amu^½ Å in mass-weighted distance, and give 1.36 eV to phonons, so the emission peaks at 2.77 eV. Of that relaxation, 0.45 eV is the correction for the cell's size, mostly for the ions' polarisation beyond it. The motion and its forces are only those within the cell. By the forces that set off that motion, the phonons' mean energy is 62 meV, and so the Huang–Rhys factor is 22. That makes the band 0.68 eV wide at half its height in the cold, and 0.75 eV at 300 K. The two states' parabolas cross 1.4 eV up, which is the classical barrier to capture without light. Any error in HSE06's gap passes into these energies.", "At a charge of 0 the electron settles on La, whose empty 4f levels r²SCAN puts too low, so that charge's energy and levels aren't settled. Whether a charge more negative than 0 is stable isn't known, since that turns on an energy that this method can't give.", "These numbers aren't settled, and are only for information. With the Fermi level at the valence-band top, the formation energy came out at 1.21 eV at a charge of 0 and 6.77 eV at −1. A localised carrier's energy is from an orbital of the distorted cell without it, and moves with its band edge from r²SCAN to HSE06. Counted from the valence-band top, the runs put the level (+1/0) at 4.13 eV and the level (0/−1) at 5.56 eV.", "O₂ is taken as no richer than at 1000 K and 1 bar, and all else is at 0 K. With the Fermi level less than 2.93 eV above the valence-band top its energy is below zero, so it would form until it had pushed the Fermi level back.", "Only the nearest neighbours are listed, so longer bonds may be left out. HSE06 often makes so wide a gap too narrow, by a few tenths of an eV or, in the widest, by over 2 eV, so levels may lie further from one edge or both than is given, and one just inside the true gap may be missed. The edges' error also passes into the formation energies of charged states, and of those with a shallow or localised carrier.", "Since r²SCAN puts La's 4f levels too low, the charge of 0 may not be stable at all."]}, "run_times": {"this_property": ["Our DFT code, r²SCAN single point, 6 runs: from 11 s (20 atoms, 36 k-points) to 48 s (80 atoms, 1 k-point) on 4 vCPUs, summing to 3.0 min.", "Our DFT code, HSE06 single point (20 atoms, 24 k-points): 39 s on 16 vCPUs (AMD EPYC).", "Our DFT code, r²SCAN single point with band energies, 2 runs (20 atoms, 90 k-points): 13 s (bands at 4 k-points) and 22 s (bands at 14 k-points) on 4 vCPUs.", "Our DFT code, r²SCAN DFPT Γ-point phonons, permittivity and Born charges with their ground state (20 atoms, 36 k-points, further k-points of its own for the field's response): 31 s on 16 vCPUs (AMD EPYC).", "pydefect, finite-size charge corrections, 21 runs: 2 to 4 s each on 4 vCPUs, summing to 53 s.", "Its runs, timed or not, include those on the perfect crystal, and any on an element, but not those behind its hull of competing phases."]}}